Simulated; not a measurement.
{"subject": "InSb with Te on 6.25% of the Sb sites (9.0×10²⁰ cm⁻³)", "series": ["Dopants on 6.25% of the Sb sites of InSb (9.0×10²⁰ cm⁻³)", "Te on Sb in InSb"], "host": {"name": "InSb", "space_group": "F-43m", "conventional_vectors_ang": {"a": [6.521, 0.0, 0.0], "b": [0.0, 6.521, 0.0], "c": [0.0, 0.0, 6.521]}, "about": "Its lattice was relaxed beforehand in our DFT code, with r²SCAN+rVV10.", "conduction_edge_at": "Γ", "valence_edge_at": "Γ"}, "cell": {"about": "One neutral dopant in a periodic cell with the undoped lattice, so the dopants form an ordered array, all of them substitutional, with no pairs, clusters or compensating defects. It doesn't show whether so much can be dissolved, or how much of it would be active in a real sample. In particular, one neutral dopant can't form a negative DX centre by taking another's electron.", "formula": "In16Sb15Te", "nearest_dopants_apart_ang": 11.3, "vectors_ang": [[-6.521, 6.521, 6.521], [6.521, -6.521, 6.521], [6.521, 6.521, -6.521]]}, "structure": {"method": "r²SCAN in VASP 6.6.1 (our patched build), on a k-mesh of 3×3×3, through Γ, with our own optimiser. PBEsol first relaxed 6 starts with no symmetry in a cell of 64 atoms: the dopant on its site, with its neighbours moved out or in, with a bond broken in either of two ways, and shaken. r²SCAN then relaxed the lowest few there, each with the symmetry that it nearly had, and the best once more with no symmetry and a bond stretched. The lowest, and up to three others that might be lower at this concentration, were then relaxed in this cell. A form with less symmetry is taken only if it's lower by about 0.03 eV. In r²SCAN, a dopant whose valence differs from the replaced atom's began with a moment, and unless one is given lost it, or was lower without it. A hybrid's own relaxation, which wasn't run, might trap a carrier that this leaves free.", "site": "Sb site, beside 4 In", "point_group": "-43m", "keeps_the_site's_symmetry": true, "dopant's_move_ang": 0.0, "bonds_ang": ["In 2.927", "In 2.927", "In 2.927", "In 2.927"], "the_replaced_atom's_bonds_ang": ["In 2.824", "In 2.824", "In 2.824", "In 2.824"], "atoms_near_the_dopant_ang": ["Te 0.000 0.000 0.000", "In -1.690 -1.690 -1.690", "In 1.690 1.690 -1.690", "In 1.690 -1.690 1.690", "In -1.690 1.690 1.690"]}, "lattice_strain": {"method": "r²SCAN in VASP 6.6.1 (our patched build): the doped cell's stress, less the undoped cell's and corrected for the plane waves' cutoff and the forces left on its atoms, over the host's stiffness. This is the strain that would free the cell, to first order, averaged over the dopant's orientations. It includes the free carriers' own effect. The bands below are at the undoped lattice, and the gap's further change is the undoped host's under this strain, in r²SCAN.", "known_error": "Against measured lattices, for 17 dopants in Si, Ge, diamond, GaAs, GaSb and two oxides, the median error in the strain over the dopants' density was 0.25 Å³, or 9%, with every sign right, which passed our check. In those oxides, Nb's in SrTiO₃ was 1% too large, and Sn's in In₂O₃ 37% too small. It has no layered host. ", "mean_linear_strain_percent": 0.411, "linear_strain_over_the_dopants'_density_ang3": 4.56, "gap's_further_change_eV": -0.075}, "bands": {"method": "Each method is a self-consistent run in VASP 6.6.1 (our patched build) on the structure above, with a Gaussian smearing of 0.08 eV and no spin–orbit coupling. Our own script unfolds its orbitals by projecting them on the host's Bloch states. A doped cell's band edge is where most of the weight of the host's edge state has gone, so the dopant's own states may lie in the gap beyond it. Where the dopant splits degenerate states, an edge or valley is the mean of those that fold onto one k-point of the cell. Changes are from the same cell with no dopant, and an edge's own shift is against the mean potential at the cores of the host's atoms beyond the dopant's neighbours. A share on an atom is that of the weight within all the atoms' spheres. Carriers count as free where over half of their orbital (or 35%, if that gives a whole number of them) lies on the host's few states nearest the edge, or nearly all on its nearest dozen, and the edge itself holds some. Two filled orbitals that share one such state evenly count as one. The plane waves reach 330 eV, with the PAW files In_d_GW, Sb_GW and Te_GW. The undoped host's Fermi surface for that many carriers comes from fine k-meshes of its primitive cell, in the same method, at 0 K, and gives the rigid bands' values. The unfolded band's shift and slope at 2 pairs of k-points then give the values with the dopant, and those with the same carriers in a uniform background in its place. Those points lie away from the array's Bragg planes, on HSE06's surface for the nearest of 0.5, 1, 2 or 3 carriers in the cell. An ordered array also slows an orbital just by mixing in the host's states that it folds nearby, as a random alloy wouldn't. So the slope is divided by that which the same mixture of up to 14 of the nearest would have in the rigid bands. The Fermi level and the edges keep the array's repulsion between those states, except among nearly level ones, whose mean is taken. The optical mass is ne²/ε₀ωp², with ωp unscreened, so a measured plasma edge lies lower by about √ε∞. It has no enhancement by phonons. None of these functionals has the carriers' dynamical screening, which narrows a real doped crystal's gap, and only the hybrid has part of their exchange. The absorption edge is the lowest vertical transition that the carriers don't block, whether or not it's allowed, with no excitons or band tails. The band that holds no carriers is taken to shift as its edge does. The array folds host states near the conduction edge onto each other, and the dopant's self-consistent potential mixes them. The scattering potential is the root-mean-square matrix element between those that first become nearly level, about 0.72 eV from the edge and 0.96 Å⁻¹ apart, times the cell's volume. Where a second band is nearly level at the same wavevector, the mean includes the element with it too, which may be zero by symmetry. In the Born approximation the rate of scattering between them goes as its square. It isn't a mobility, and says nothing of scattering between other states. It's left out where the dopant mixes them strongly with further levels.", "known_error": "The masses missed our check against measured plasma energies: for 10 pairs of host and dopant, HSE06's median error was 32%, and the meta-GGAs' 19 to 34%. In HSE06, Mo in In₂O₃ got no mass, and counts as a miss. P in Ge was within 1%, Sn in In₂O₃ about 10% too light, C in GaAs 45% too heavy, and Nb in SrTiO₃ 65% too light. Two labs' masses for Al in ZnO themselves differ by a factor of 1.8. The rise of the absorption edge, or of the Fermi level over the valence edge, missed our check: for 10 donors in oxides and GaN, HSE06's was always above the measured one, by a median of 0.24 eV, or 82%, and the meta-GGAs' by 0.23 to 0.29 eV. It had the right order in 39 of the 41 pairs of one lab's samples that differ by over 0.05 eV. The gap's narrowing by carriers missed our check: for Si in β-Ga₂O₃ and Zn in GaAs, HSE06 gave only about 12% of that inferred from measurements, and the meta-GGAs about 5%. In our tests on F in ZnO and Al in Si, a cutoff of 620 eV with finer grids moved the meta-GGAs' change of gap, Fermi level and mass by at most 1%. For Al in 54 atoms of Si, a finer k-mesh moved HSE06's by 3%, 1% and under 1%. The array's shape matters. For 147 dopants in two shapes of cell, scaled to one concentration, r²SCAN's change of gap differed by a median of 0.012 eV (28% of it), and for one in ten by over 0.04 eV, or more than its own size. Between two shapes of cell, for 120 donors and acceptors in r²SCAN, the dopant's effect on the Fermi level differed by a median of 0.006 eV (2% of its depth), and for one in ten by over 0.04 eV (9%). Its effect on the mass differed by under 4% of the mass for nine in ten. ", "HSE06, a screened hybrid": {"k_mesh": "2×2×2, shifted off Γ", "spin": "It was run without spin.", "outcome": "Each dopant gives 1 free electron to the host's conduction band, or 9.0×10²⁰ cm⁻³.", "undoped_gap_eV": 0.315, "gap_change_eV": -0.035, "conduction_edge": {"shift_eV": -0.149, "weight_kept_percent": 99, "on_the_dopant_percent": 2.4}, "valence_edge": {"shift_eV": -0.113, "weight_kept_percent": 98, "on_the_dopant_percent": 3.1}, "free_electrons": {"with_the_dopant": {"fermi_level_above_the_conduction_edge_eV": 1.146, "fermi_level_above_the_valence_edge_eV": 1.425, "absorption_edge's_rise_eV": 1.183, "optical_mass_in_electron_masses": 0.203, "unscreened_plasma_energy_eV": 2.47}, "undoped_in_a_uniform_background": {"gap_change_eV": -0.036, "fermi_level_above_the_conduction_edge_eV": 1.131, "absorption_edge's_rise_eV": 1.167, "optical_mass_in_electron_masses": 0.197, "unscreened_plasma_energy_eV": 2.51}, "undoped_with_rigid_bands": {"fermi_level_above_the_conduction_edge_eV": 1.124, "absorption_edge's_rise_eV": 1.197, "optical_mass_in_electron_masses": 0.2, "unscreened_plasma_energy_eV": 2.49, "states_at_the_fermi_level_per_eV_cm3": 3.9e+21}}, "band_at_the_fermi_surface": {"slope_over_the_undoped_band's": 0.98, "at_each_pair_of_k_points": [0.98, 0.98], "with_only_the_seven_nearest_put_down_to_the_array": 0.98, "with_the_array's_own_slowing": 0.96, "weight_kept_percent": 95, "on_the_dopant_percent": 4.1, "mostly_in_its_shell": "s", "on_the_replaced_atom_when_undoped_percent": 3.0}, "scattering_potential_for_electrons_eV_ang3": 41.0}, "r²SCAN, a meta-GGA": {"k_mesh": "6×6×6, shifted off Γ", "spin": "It was run without spin.", "outcome": "Each dopant gives 1 free electron to the host's conduction band, or 9.0×10²⁰ cm⁻³.", "gap_change_eV": -0.004, "conduction_edge": {"shift_eV": -0.119, "weight_kept_percent": 99, "on_the_dopant_percent": 2.2}, "valence_edge": {"shift_eV": -0.114, "weight_kept_percent": 97, "on_the_dopant_percent": 3.2}, "free_electrons": {"with_the_dopant": {"fermi_level_above_the_conduction_edge_eV": 1.088, "fermi_level_above_the_valence_edge_eV": 1.19, "absorption_edge's_rise_eV": 1.149, "optical_mass_in_electron_masses": 0.209, "unscreened_plasma_energy_eV": 2.44}, "undoped_in_a_uniform_background": {"gap_change_eV": -0.004, "fermi_level_above_the_conduction_edge_eV": 1.076, "absorption_edge's_rise_eV": 1.136, "optical_mass_in_electron_masses": 0.203, "unscreened_plasma_energy_eV": 2.48}, "undoped_with_rigid_bands": {"fermi_level_above_the_conduction_edge_eV": 1.082, "absorption_edge's_rise_eV": 1.148, "optical_mass_in_electron_masses": 0.204, "unscreened_plasma_energy_eV": 2.47, "states_at_the_fermi_level_per_eV_cm3": 4.1e+21}, "rigid_bands'_change_with_spin_orbit_coupling": {"fermi_level's_depth_eV": -0.127, "optical_mass_percent": 1}}, "band_at_the_fermi_surface": {"slope_over_the_undoped_band's": 0.98, "at_each_pair_of_k_points": [0.98, 0.97], "with_only_the_seven_nearest_put_down_to_the_array": 0.97, "with_the_array's_own_slowing": 0.95, "weight_kept_percent": 95, "on_the_dopant_percent": 3.9, "mostly_in_its_shell": "p", "on_the_replaced_atom_when_undoped_percent": 2.9}, "scattering_potential_for_electrons_eV_ang3": 39.0}, "TASK, a meta-GGA made for band gaps": {"k_mesh": "6×6×6, shifted off Γ", "spin": "It was run without spin.", "outcome": "Each dopant gives 1 free electron to the host's conduction band, or 9.0×10²⁰ cm⁻³.", "gap_change_eV": -0.005, "conduction_edge": {"shift_eV": -0.129, "weight_kept_percent": 99, "on_the_dopant_percent": 2.5}, "valence_edge": {"shift_eV": -0.123, "weight_kept_percent": 97, "on_the_dopant_percent": 3.0}, "free_electrons": {"with_the_dopant": {"fermi_level_above_the_conduction_edge_eV": 1.124, "fermi_level_above_the_valence_edge_eV": 1.521, "absorption_edge's_rise_eV": 1.208, "optical_mass_in_electron_masses": 0.22, "unscreened_plasma_energy_eV": 2.38}, "undoped_in_a_uniform_background": {"gap_change_eV": -0.018, "fermi_level_above_the_conduction_edge_eV": 1.116, "absorption_edge's_rise_eV": 1.187, "optical_mass_in_electron_masses": 0.212, "unscreened_plasma_energy_eV": 2.42}, "undoped_with_rigid_bands": {"fermi_level_above_the_conduction_edge_eV": 1.122, "absorption_edge's_rise_eV": 1.212, "optical_mass_in_electron_masses": 0.214, "unscreened_plasma_energy_eV": 2.41, "states_at_the_fermi_level_per_eV_cm3": 4.5e+21}}, "band_at_the_fermi_surface": {"slope_over_the_undoped_band's": 0.97, "at_each_pair_of_k_points": [0.98, 0.97], "with_only_the_seven_nearest_put_down_to_the_array": 0.97, "with_the_array's_own_slowing": 0.94, "weight_kept_percent": 95, "on_the_dopant_percent": 4.4, "mostly_in_its_shell": "p", "on_the_replaced_atom_when_undoped_percent": 3.3}, "scattering_potential_for_electrons_eV_ang3": 37.0}, "LAK, a meta-GGA made for gaps and bonding": {"k_mesh": "6×6×6, shifted off Γ", "spin": "It was run without spin.", "outcome": "Each dopant gives 1 free electron to the host's conduction band, or 9.0×10²⁰ cm⁻³.", "gap_change_eV": -0.013, "conduction_edge": {"shift_eV": -0.125, "weight_kept_percent": 99, "on_the_dopant_percent": 2.5}, "valence_edge": {"shift_eV": -0.112, "weight_kept_percent": 97, "on_the_dopant_percent": 2.9}, "free_electrons": {"with_the_dopant": {"fermi_level_above_the_conduction_edge_eV": 1.009, "fermi_level_above_the_valence_edge_eV": 1.343, "absorption_edge's_rise_eV": 1.062, "optical_mass_in_electron_masses": 0.214, "unscreened_plasma_energy_eV": 2.41}, "undoped_in_a_uniform_background": {"gap_change_eV": -0.01, "fermi_level_above_the_conduction_edge_eV": 0.996, "absorption_edge's_rise_eV": 1.053, "optical_mass_in_electron_masses": 0.208, "unscreened_plasma_energy_eV": 2.45}, "undoped_with_rigid_bands": {"fermi_level_above_the_conduction_edge_eV": 0.999, "absorption_edge's_rise_eV": 1.065, "optical_mass_in_electron_masses": 0.208, "unscreened_plasma_energy_eV": 2.44, "states_at_the_fermi_level_per_eV_cm3": 4.1e+21}}, "band_at_the_fermi_surface": {"slope_over_the_undoped_band's": 0.98, "at_each_pair_of_k_points": [0.98, 0.98], "with_only_the_seven_nearest_put_down_to_the_array": 0.97, "with_the_array's_own_slowing": 0.95, "weight_kept_percent": 95, "on_the_dopant_percent": 4.2, "mostly_in_its_shell": "s", "on_the_replaced_atom_when_undoped_percent": 3.1}, "scattering_potential_for_electrons_eV_ang3": 39.0}}, "run_times": ["PBEsol relaxation of a doped cell in VASP, 6 runs (64 atoms): 267 to 494 s each on 8 vCPUs (AMD EPYC, Intel Xeon).", "r²SCAN relaxation of a doped cell in VASP, 2 runs (64 atoms): 687 to 3,078 s each on 32 vCPUs (AMD EPYC, Intel Xeon).", "r²SCAN relaxation of a doped cell in VASP (32 atoms): 514 s on 8 vCPUs (AMD EPYC).", "r²SCAN bands of the doped cell in VASP (32 atoms): 717 s on 16 vCPUs (Intel Xeon).", "r²SCAN stress of the doped cell in VASP (32 atoms): 811 s on 16 vCPUs (AMD EPYC).", "r²SCAN stress of the undoped cell in VASP (32 atoms): 1,117 s on 16 vCPUs (AMD EPYC).", "r²SCAN bands of the undoped cell in VASP (32 atoms): 851 s on 16 vCPUs (AMD EPYC).", "r²SCAN bands of the undoped cell with carriers in a uniform background in VASP (32 atoms): 669 s on 16 vCPUs (AMD EPYC).", "TASK bands of the doped cell in VASP (32 atoms): 695 s on 16 vCPUs (AMD EPYC).", "TASK bands of the undoped cell in VASP (32 atoms): 897 s on 16 vCPUs (AMD EPYC).", "TASK bands of the undoped cell with carriers in a uniform background in VASP (32 atoms): 763 s on 16 vCPUs (Intel Xeon).", "LAK bands of the doped cell in VASP (32 atoms): 657 s on 16 vCPUs (AMD EPYC).", "LAK bands of the undoped cell in VASP (32 atoms): 1,055 s on 16 vCPUs (AMD EPYC).", "LAK bands of the undoped cell with carriers in a uniform background in VASP (32 atoms): 634 s on 16 vCPUs (AMD EPYC).", "HSE06 bands of the doped cell in VASP (32 atoms): 1,513 s on 32 vCPUs (AMD EPYC).", "HSE06 bands of the undoped cell in VASP (32 atoms): 1,441 s on 32 vCPUs (Intel Xeon).", "HSE06 bands of the undoped cell with carriers in a uniform background in VASP (32 atoms): 1,662 s on 32 vCPUs (AMD EPYC)."]}